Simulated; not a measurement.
{"formula": "Mg2Zn", "space_group": "P-62m", "property": "relaxed structure and formation energy", "method": {"name": "r²SCAN", "program": "dft", "known_error": "On alloys and other crystals with few anions or none in our tests, it missed measured formation enthalpies by 0.05 eV per atom and volumes by 1.5% on average. Its competing phases and elements may have used any of our builds. Put on one zero, their energies agreed within 0.13 meV per atom in nine of ten, but about one magnetic run in fifty ended in another state."}, "notes": ["A learned potential took the relaxation's first steps, and DFT finished it. No distortion of lower symmetry was looked for, except any that an order of spins or orbitals brings, so the crystal may be unstable against one.", "The hull is built from a list of measured and predicted phases of these elements, in the same method. Most of those were relaxed by a learned potential and then loosely by DFT, which in a few left the potential's cell as it was.", "The states at the Fermi level are averaged over about 0.1 eV.", "A label such as Mg1 counts that element's sites, in the structure's order.", "The formation energy is relative to hcp Mg and hcp Zn."], "structure": {"cell": {"a": 7.837, "c": 3.225}, "sites": [["Mg", "3f", 0.3793, 0, 0], ["Mg", "3g", 0.7173, 0, 0.5], ["Zn", "1a", 0, 0, 0], ["Zn", "2d", "1/3", "2/3", 0.5]], "relaxed_in": "r²SCAN", "before_relaxation": {"source": "a calculated one from the Alexandria database", "space_group": "P-62m", "cell": {"a": 7.961, "c": 3.212}, "sites": [["Mg", "3f", 0.3784, 0, 0], ["Mg", "3g", 0.7151, 0, 0.5], ["Zn", "1a", 0, 0, 0], ["Zn", "2d", "1/3", "2/3", 0.5]]}}, "values": {"formation_energy_eV_per_atom": -0.071, "energy_above_hull_meV_per_atom": 12, "cohesive_energy_eV_per_atom": 1.7, "band_gap_eV": 0.0, "states_at_fermi_level_per_eV_per_atom": 0.28, "unenhanced_sommerfeld_coefficient_mJ_per_K2_per_mol_of_atoms": 0.66, "density_g_per_cm3": 3.31, "volume_Å3_per_atom": 19.06, "magnetic_order": "none", "dimensions_of_bonding": 3, "is_polar": false, "nearest_neighbours_Å": {"Mg–Zn": 2.74}, "neighbours": {"Mg1": "5 Zn (4 at 2.93 and 1 at 2.97 Å) and 8 Mg (2 at 3.10, 4 at 3.12 and 2 at 3.22 Å)", "Mg2": "4 Zn (2 at 2.74 and 2 at 2.83 Å) and 8 Mg (2 at 3.10, 4 at 3.12 and 2 at 3.22 Å) [anticuboctahedron]", "Zn1": "9 Mg (6 at 2.74 and 3 at 2.97 Å) and 2 Zn at 3.22 Å", "Zn2": "9 Mg (3 at 2.83 and 6 at 2.93 Å) and 2 Zn at 3.22 Å"}, "lowest_mixture_of_other_formulas": [{"formula": "MgZn2", "space_group": "P6_3/mmc", "share_of_atoms": 0.5, "formation_energy_eV_per_atom": -0.165, "structure_is_from": "the Materials Project"}, {"formula": "Mg", "share_of_atoms": 0.5}], "energy_above_that_mixture_meV_per_atom": 12}, "notes_on_the_results": {"notes": ["Another structure of this formula, one from Alexandria in space group Ibam, lies 7 meV per atom below the crystal. That structure has a formation energy of −0.077 eV per atom and 19.4 Å³ per atom, and is listed with 6 atoms in its primitive cell. On its own mesh of k-points, that structure's gap is zero in r²SCAN.", "No lower state came from starting with parallel spins."]}, "run_times": {"relaxation_and_ground_state": ["The learned potential PET-MAD, first guess at the structure, which DFT may not use (9 atoms): 18 s on 4 vCPUs (AMD EPYC).", "r²SCAN single point, 5 runs (9 atoms): from 8 s (275 k-points, light settings) to 17 s (784 k-points) on 4 vCPUs (AMD EPYC), summing to 67 s.", "r²SCAN relaxation (9 atoms, 300 k-points, 4 steps): 15 s on 4 vCPUs (AMD EPYC).", "r²SCAN relaxation (9 atoms, 784 k-points, 5 steps): 11 s on 16 vCPUs (AMD EPYC).", "r²SCAN single point with band energies (9 atoms, 300 k-points, bands at 144 k-points): 10 s on 16 vCPUs (AMD EPYC).", "Together these used 12 vCPU-minutes."]}}